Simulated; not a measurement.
{"material": "amorphous As₂₈Se₇₂", "family": "selector and phase-change alloys", "design": {"base": "Se", "second": "As", "second_percent": 28, "third": null, "third_percent": 0, "fourth": null, "fourth_percent": 0}, "nominal_atomic_percent": {"As": 28.0, "Se": 72.0}, "method": "One cell of this glass, which learned potentials quenched from the melt and DFT then relaxed. One cell's values scatter about the glass's. The melts were cooled under a load, which was chosen to bring six trial glasses near their measured densities. So fast a quench leaves more disorder than a real glass has, and the composition may really crystallise or unmix. VASP then calculated the cells in r²SCAN+rVV10 at one k-point, without spin. A cell counts as relaxed if no force is over 0.15 eV/Å. A learned potential proposes how the ions follow a strain or a field, and directions in which it slides are pinned. That can leave one cell's modulus a fifth too high. The moduli are Voigt's averages, an upper bound. Neighbours are counted within 0.4 Å of the sum of their covalent radii but not across four-membered rings, and their means are over the atoms. The mean bond length averages each kind of bond's median. The formation energy is from the elements' crystals and molecules, whose runs had their own cutoff and k-meshes, with no correction. The electrons' responses are plain r²SCAN's. The spectrum is of independent electrons on a finer mesh, with the empty bands raised by HSE06's shift. Tauc's line is fitted where α is 100,000 to 400,000 per cm. The index is at 1550 nm, from that spectrum alone. The index leaves out the defects' absorption, below the Tauc gap or under 0.25 eV in r²SCAN. A nearly gapless cell's index can be a fifth from the others'.", "check_against_measurements": {"summary": "Against measurements on chalcogenide films and glasses, this method's mean error, and its root-mean-square error in a change, were: density 3% low and 4% (32 cases, and 1 with no value); Young's modulus 14% low and 20% (32 cases); index 7% high and 11% (18 cases); dielectric constant κ 4% high and 24% (8 cases, and 2 with no value); Tauc gap 22% low and 29% (27 cases). Over amorphous materials of all sorts, they were 1% high and 2% for 50 bond lengths, and 1% high and 13% for 53 coordination numbers. Between like materials the Tauc gap did no better than predicting no change. There were too few cases to judge dielectric constant κ. No formation energy or thermal conductivity was compared.", "properties": {"density": {"bar": "met", "least_change_taken_as_resolved": "10%"}, "Young's modulus": {"bar": "missed, with an error in a change of 20%, against a bar of 13% and 44% for predicting no change", "least_change_taken_as_resolved": "22%"}, "refractive index": {"bar": "missed, with an error in a change of 11%, against a bar of 3.5% and 22% for predicting no change", "least_change_taken_as_resolved": "13%"}, "mean bond length": {"bar": "missed, with an error in a change of 2.7% among films, against a bar of 2% and 22% for predicting no change", "least_change_taken_as_resolved": "4%"}, "mean coordination number": {"bar": "missed, with an error in a change of 13% (15% among films), against a bar of 10% and 69% for predicting no change", "least_change_taken_as_resolved": "17%"}}, "failed": {"Tauc gap, between like materials": "an error in a change of 29%, against a bar of 9% and 24% for predicting no change"}}, "atoms_in_the_cell": {"As": 28, "Se": 72}, "density_g_per_cm3": 4.347, "youngs_modulus_gpa": 13.835, "mean_coordination": 2.28, "mean_bond_length_angstrom": 2.408, "formation_energy_ev_per_atom": -0.001, "static_dielectric_constant": 10.066, "refractive_index": 2.779, "tauc_gap_ev": 1.591, "bulk_modulus_gpa": 12.378, "shear_modulus_gpa": 5.266, "electronic_dielectric_constant": 7.455, "hse06_gap_between_levels_at_gamma_ev": 1.391, "failures": [], "structure_from_the_learned_potential": {"cubic_cell_side_angstrom": 14.373, "positions_angstrom": {"As": [[10.038, 8.549, 6.161], [4.444, 0.344, 5.417], [13.96, 13.944, 10.406], [6.274, 4.608, 8.878], [0.123, 7.663, 11.262], [8.921, 12.923, 2.543], [12.374, 10.115, 0.071], [5.41, 8.35, 13.563], [2.715, 6.428, 13.101], [13.519, 9.527, 8.088], [14.315, 4.625, 14.219], [11.447, 6.832, 12.923], [6.957, 6.909, 5.46], [13.412, 13.229, 6.89], [3.877, 13.528, 0.046], [11.96, 10.577, 3.72], [7.824, 12.114, 11.561], [6.991, 1.229, 10.098], [2.558, 6.189, 3.794], [12.226, 2.032, 0.978], [8.163, 11.095, 8.255], [11.44, 2.061, 4.911], [4.468, 7.83, 8.13], [3.397, 2.164, 8.086], [11.197, 14.089, 12.037], [9.4, 1.869, 7.733], [7.019, 9.87, 3.384], [5.477, 10.053, 10.772]], "Se": [[4.327, 4.629, 4.282], [13.747, 1.572, 4.449], [8.695, 11.369, 4.384], [12.38, 1.355, 10.559], [3.423, 12.53, 5.6], [14.321, 10.377, 3.078], [1.945, 4.841, 11.452], [11.338, 4.482, 4.712], [14.312, 8.128, 2.45], [11.763, 1.82, 7.258], [4.404, 0.725, 3.041], [0.339, 11.165, 6.752], [5.448, 3.07, 10.59], [12.505, 6.437, 10.802], [2.295, 4.786, 0.431], [3.56, 8.732, 10.201], [6.901, 8.167, 10.277], [9.233, 12.286, 13.381], [6.017, 9.149, 5.434], [14.176, 2.221, 13.953], [6.773, 3.097, 1.478], [1.596, 0.804, 11.016], [0.007, 9.871, 10.326], [4.102, 8.331, 1.229], [3.178, 10.484, 1.125], [2.578, 1.75, 5.871], [6.408, 3.058, 7.008], [9.068, 12.904, 9.654], [7.717, 8.567, 14.172], [8.581, 3.553, 6.194], [11.262, 4.205, 0.721], [9.034, 7.323, 4.335], [13.354, 4.826, 2.077], [6.143, 5.853, 3.453], [7.037, 12.206, 1.188], [11.243, 12.179, 6.893], [13.301, 13.632, 4.497], [9.443, 6.118, 11.78], [7.943, 0.312, 3.887], [5.124, 6.032, 13.065], [10.554, 6.694, 7.649], [8.362, 4.963, 13.506], [3.093, 12.419, 12.386], [9.476, 3.472, 9.546], [1.234, 2.258, 9.206], [8.922, 2.063, 11.344], [2.631, 12.876, 7.827], [6.468, 1.563, 13.983], [10.598, 0.693, 14.17], [4.128, 1.489, 13.753], [10.893, 9.491, 1.837], [6.226, 14.018, 11.735], [8.601, 2.153, 2.536], [2.184, 1.174, 2.423], [8.898, 9.267, 9.739], [5.816, 11.163, 8.621], [1.83, 10.712, 13.541], [4.268, 14.357, 8.651], [1.488, 6.508, 5.937], [2.376, 8.409, 6.993], [8.453, 6.617, 0.824], [12.196, 8.65, 5.157], [12.294, 5.536, 6.594], [11.032, 9.23, 12.688], [13.331, 13.024, 12.543], [4.085, 5.442, 8.228], [14.146, 8.349, 0.115], [0.998, 4.419, 3.691], [1.384, 6.317, 9.704], [5.508, 11.689, 2.987], [1.713, 13.63, 1.129], [11.731, 10.99, 8.858]]}}, "structure_relaxed_by_dft": {"cubic_cell_side_angstrom": 14.38, "positions_angstrom": {"As": [[10.018, 8.558, 6.106], [4.44, 0.317, 5.49], [14.213, 14.038, 10.479], [6.324, 4.532, 8.854], [0.107, 7.736, 11.226], [8.821, 12.85, 2.571], [12.319, 10.24, 0.062], [5.476, 8.391, 13.5], [2.832, 6.384, 13.031], [13.539, 9.503, 7.94], [0.052, 4.836, 14.257], [11.498, 7.043, 12.916], [6.941, 6.852, 5.534], [13.511, 13.207, 6.699], [3.847, 13.552, 14.309], [11.831, 10.636, 3.66], [7.901, 12.109, 11.639], [7.127, 1.194, 10.157], [2.472, 6.058, 3.909], [12.054, 2.352, 0.984], [8.302, 11.178, 8.253], [11.375, 2.056, 4.848], [4.516, 7.75, 8.15], [3.272, 2.14, 8.097], [11.3, 14.081, 12.115], [9.522, 1.85, 7.814], [6.93, 9.819, 3.454], [5.584, 10.109, 10.72]], "Se": [[4.246, 4.551, 4.54], [13.674, 1.545, 4.273], [8.672, 11.282, 4.401], [12.35, 1.18, 10.456], [3.602, 12.432, 5.757], [14.176, 10.633, 2.921], [1.949, 4.842, 11.401], [11.212, 4.482, 4.588], [14.356, 8.35, 2.39], [11.852, 1.9, 7.166], [4.472, 0.679, 3.102], [0.358, 11.078, 6.566], [5.541, 3.018, 10.604], [12.469, 6.516, 10.786], [2.405, 4.703, 0.333], [3.647, 8.769, 10.192], [6.986, 8.203, 10.215], [9.236, 12.337, 13.509], [6.059, 9.104, 5.58], [13.916, 2.488, 13.884], [6.734, 3.029, 1.571], [1.546, 1.244, 11.204], [0.034, 9.879, 10.179], [4.12, 8.308, 1.102], [3.119, 10.455, 1.011], [2.405, 1.53, 5.922], [6.406, 2.905, 7.038], [9.203, 12.892, 9.739], [7.834, 8.374, 14.232], [8.56, 3.43, 6.229], [10.804, 4.521, 0.869], [8.971, 7.278, 4.314], [13.676, 5.212, 2.18], [6.002, 5.766, 3.576], [6.905, 12.103, 1.261], [11.297, 12.258, 6.816], [13.251, 13.621, 4.306], [9.426, 6.078, 12.006], [7.836, 0.195, 3.964], [5.25, 6.062, 12.975], [10.605, 6.707, 7.591], [8.871, 4.709, 13.838], [3.075, 12.429, 12.27], [9.542, 3.479, 9.607], [1.091, 2.378, 9.22], [9.075, 2.017, 11.406], [2.604, 12.837, 7.904], [6.473, 1.543, 14.055], [10.712, 0.668, 14.361], [4.154, 1.521, 13.704], [10.784, 9.543, 1.743], [6.25, 13.963, 11.705], [8.537, 2.063, 2.678], [2.262, 1.079, 2.43], [9.0, 9.261, 9.677], [5.969, 11.245, 8.571], [1.808, 10.73, 13.431], [4.077, 0.01, 8.892], [1.386, 6.426, 6.039], [2.457, 8.317, 6.867], [8.076, 6.511, 1.101], [12.133, 8.634, 4.998], [12.264, 5.567, 6.389], [11.067, 9.388, 12.581], [13.454, 13.035, 12.543], [4.097, 5.397, 8.346], [14.082, 8.449, 0.044], [0.927, 4.218, 3.543], [1.376, 6.377, 9.704], [5.421, 11.635, 3.087], [1.732, 13.546, 1.17], [11.779, 11.007, 8.738]]}}, "run_times": ["melt and quench on a learned NEP in LAMMPS, and an anneal on PET-MAD-S 1.6, 6 runs (100 atoms): 739 to 891 s each on 4 vCPUs (AMD EPYC, Intel Xeon).", "r²SCAN+rVV10 relaxation in VASP, 6 runs (100 atoms): 879 to 1,586 s each on 16 vCPUs (AMD EPYC, Intel Xeon).", "r²SCAN response to a field in VASP, 4 runs (100 atoms): 2,341 to 4,036 s each on 16 vCPUs (AMD EPYC, Intel Xeon).", "r²SCAN+rVV10 force constants in VASP, 4 runs (100 atoms): 465 to 912 s each on 16 vCPUs (AMD EPYC, Intel Xeon).", "r²SCAN+rVV10 elastic constants in VASP, 5 runs (100 atoms): 664 to 1,295 s each on 16 vCPUs (AMD EPYC).", "HSE06 levels in VASP, 4 runs (100 atoms): 184 to 264 s each on 16 vCPUs (AMD EPYC).", "r²SCAN optical spectrum in VASP, 4 runs (100 atoms): 566 to 880 s each on 16 vCPUs (AMD EPYC).", "r²SCAN+rVV10 elastic constants in VASP, with no result: 336 s on 16 vCPUs (AMD EPYC)."]}